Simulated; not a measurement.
{"formula": "K4AgCd3F12", "space_group": "Im-3m", "property": "relaxed structure and formation energy", "method": {"name": "r²SCAN", "program": "dft", "known_error": "On oxides and halides in our tests, it missed measured formation enthalpies by 0.07 eV per atom and volumes by 1% on average. Its competing phases and elements may have used any of our builds. Put on one zero, their energies agreed within 0.13 meV per atom in nine of ten, but about one magnetic run in fifty ended in another state."}, "notes": ["A learned potential took the relaxation's first steps, and DFT finished it. No distortion of lower symmetry was looked for, except any that an order of spins or orbitals brings, so the crystal may be unstable against one.", "The hull is built from a list of measured and predicted phases of these elements, in the same method. Most of those were relaxed by a learned potential and then loosely by DFT, which in a few left the potential's cell as it was.", "In our tests the cohesive energies of 22 transition metals missed by 0.4 eV per atom on average, and a compound carries its elements' errors in proportion.", "A label such as F1 counts that element's sites, in the structure's order.", "The formation energy is relative to bcc K, fcc Ag, hcp Cd and F₂ molecules.", "Our list of phases has no other structure of this formula, so none was compared.", "r²SCAN can choose the wrong magnetic order, or give one to a crystal that really has none."], "caution": "Some of these results are doubtful; see the notes after them.", "structure": {"cell": {"a": 8.759}, "sites": [["K", "8c", 0.25, 0.25, 0.25], ["Ag", "2a", 0, 0, 0], ["Cd", "6b", 0, 0.5, 0.5], ["F", "12d", 0.25, 0, 0.5], ["F", "12e", 0.2499, 0, 0]], "relaxed_in": "r²SCAN", "before_relaxation": {"source": "a calculated one from the Alexandria database", "space_group": "Im-3m", "cell": {"a": 8.915}, "sites": [["K", "8c", 0.25, 0.25, 0.25], ["Ag", "2a", 0, 0, 0], ["Cd", "6b", 0, 0.5, 0.5], ["F", "12d", 0.25, 0, 0.5], ["F", "12e", 0.2512, 0, 0]]}}, "values": {"formation_energy_eV_per_atom": -2.5, "energy_above_hull_meV_per_atom": 42, "cohesive_energy_eV_per_atom": 3.5, "band_gap_eV": 0.39, "density_g_per_cm3": 4.1, "volume_Å3_per_atom": 16.8, "magnetic_order": "antiferromagnetic", "kind_of_order_is_decided_in_this_method": true, "net_moment_μB_per_formula_unit": 0.0, "dimensions_of_bonding": 3, "is_polar": false, "nearest_neighbours_Å": {"Ag–F": 2.19, "Cd–F": 2.19, "K–F": 3.1}, "neighbours": {"K": "12 F at 3.10 Å [KF₁₂ cuboctahedron]", "Ag": "6 F at 2.19 Å [AgF₆ octahedron]", "Cd": "6 F at 2.19 Å [CdF₆ octahedron]", "F1": "2 Cd at 2.19 Å (180° apart) and 4 K at 3.10 Å", "F2": "1 Ag at 2.19 Å, 1 Cd at 2.19 Å (Ag–F–Cd 180°) and 4 K at 3.10 Å"}, "shortest_distances_of_other_pairs_Å": {"K–Ag": 3.79, "K–Cd": 3.79}, "lowest_mixture_of_other_formulas": [{"formula": "KCdF3", "space_group": "Pnma", "share_of_atoms": 0.75, "formation_energy_eV_per_atom": -2.707, "structure_is_from": "the Materials Project"}, {"formula": "KAgF3", "space_group": "Pnma", "share_of_atoms": 0.25, "formation_energy_eV_per_atom": -2.045, "structure_is_from": "the Materials Project"}], "energy_above_that_mixture_meV_per_atom": 42}, "notes_on_the_results": {"notes": ["Through its 6 F, Ag shares corners with 6 Cd. Through its 6 F, Cd shares corners with 2 Ag and 4 Cd (Cd–F–Cd 180°). That count leaves out K.", "A distortion to a lower symmetry strains the crystal by up to 1.4% and shifts atoms by up to 0.08 Å, which is averaged out in the structure that is given. Before that averaging, Ag has 6 F (2 at 2.08 and 4 at 2.24 Å).", "Whether the band gap is direct is left open, since the calculated cell, of 40 atoms, is nearly 8 copies of a smaller one, whose bands it folds together.", "Without a U, the gap in r²SCAN of a compound with moments on an open d shell can be several times too narrow."]}, "run_times": {"relaxation_and_ground_state": ["The learned potential PET-MAD, first guess at the structure, which DFT may not use (20 atoms): 12 s on 4 vCPUs (AMD EPYC).", "r²SCAN single point, 9 runs (20 atoms): from 8 s (4×4×4 k-mesh, light settings) to 26 s (4×4×4 k-mesh, spin-polarised, light settings) on 4 vCPUs (Intel Xeon), summing to 2.6 min.", "r²SCAN single point, 7 runs (spin-polarised): from 11 s (20 atoms, 7×7×7 k-mesh) to 46 s (80 atoms, 16 k-points, light settings) on 16 vCPUs (Intel Xeon), summing to 2.6 min.", "r²SCAN relaxation, 3 runs (20 atoms, 5×5×5 k-mesh, spin-polarised): from 10 s (2 steps) to 47 s (12 steps) on 16 vCPUs (Intel Xeon), summing to 69 s.", "r²SCAN single point with band energies, 2 runs (40 atoms, 60 k-points, spin-polarised): 79 s (bands at 43 k-points) and 89 s (bands at 78 k-points) on 16 vCPUs (Intel Xeon).", "Together these used 1.9 vCPU-hours."]}}